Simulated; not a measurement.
{"formula": "Zr4SiSb7", "space_group": "Pm", "property": "electric field gradients and quadrupole couplings", "method": {"name": "r²SCAN", "program": "dft", "known_error": "In our tests on 74 crystals, 83 quadrupole couplings of various elements lay typically 10% from the measured ones, and within 25% four times in five, though small ones can be far off."}, "notes": ["The gradients are for atoms at rest. Vzz is the tensor's principal value of largest size. A coupling is the size of eQVzz/h, for the isotope's tabulated quadrupole moment Q (Stone, IAEA, INDC(NDS)-0833, 2021). A site's number counts its element's sites in the structure's order.", "Spin–orbit coupling is left out, which can move the gradients at and beside Sb. In our tests it moved some heavy elements' by next to nothing, and Bi's in Bi₂Se₃ by over half."], "caution": "Some of these results are doubtful; see the notes after them.", "structure": {"cell": {"a": 7.312, "b": 3.961, "c": 9.653, "beta": 90.64}, "sites": [["Zr", "1a", 0, 0, 0], ["Zr", "1a", 0.4893, 0, 0.1702], ["Zr", "1b", 0.016, 0.5, 0.5065], ["Zr", "1b", 0.5163, 0.5, 0.6833], ["Si", "1a", 0.389, 0, 0.8851], ["Sb", "1a", 0.3249, 0, 0.4914], ["Sb", "1a", 0.8313, 0, 0.6983], ["Sb", "1a", 0.8845, 0, 0.2937], ["Sb", "1b", 0.1502, 0.5, 0.8039], ["Sb", "1b", 0.183, 0.5, 0.191], ["Sb", "1b", 0.6208, 0.5, 0.3853], ["Sb", "1b", 0.6692, 0.5, 0.9793]], "relaxed_in": "r²SCAN", "starting_structure": "a guess, made by putting other elements into another crystal's structure, and relaxing or resizing it with learned potentials"}, "values": {"sites": {"Zr1": {"Vzz_1e21_V_per_m2": -4.11, "asymmetry": 0.13, "isotope": "91Zr", "quadrupole_coupling_size_MHz": 17.5, "highest_NQR_line_MHz": 5.23}, "Zr2": {"Vzz_1e21_V_per_m2": -4.39, "asymmetry": 0.13, "isotope": "91Zr", "quadrupole_coupling_size_MHz": 18.7, "highest_NQR_line_MHz": 5.59}, "Zr3": {"Vzz_1e21_V_per_m2": -2.55, "asymmetry": 0.41, "isotope": "91Zr", "quadrupole_coupling_size_MHz": 10.8, "highest_NQR_line_MHz": 3.15}, "Zr4": {"Vzz_1e21_V_per_m2": -3.13, "asymmetry": 0.29, "isotope": "91Zr", "quadrupole_coupling_size_MHz": 13.3, "highest_NQR_line_MHz": 3.93}, "Si": {"Vzz_1e21_V_per_m2": -6.48, "asymmetry": 0.03}, "Sb1": {"Vzz_1e21_V_per_m2": 13.8, "asymmetry": 0.36, "Vzz_axis": "at 56° to its shortest bond (to Zr)", "isotope": "121Sb", "quadrupole_coupling_size_MHz": 181, "highest_NQR_line_MHz": 53.0}, "Sb2": {"Vzz_1e21_V_per_m2": 7.32, "asymmetry": 0.65, "Vzz_axis": "at 46° to its shortest bond (to Zr)", "isotope": "121Sb", "quadrupole_coupling_size_MHz": 96.1, "highest_NQR_line_MHz": 27.0}, "Sb3": {"Vzz_1e21_V_per_m2": -30.6, "asymmetry": 0.16, "Vzz_axis": "at 87° to its shortest bond (to Sb)", "isotope": "121Sb", "quadrupole_coupling_size_MHz": 402, "highest_NQR_line_MHz": 120}, "Sb4": {"Vzz_1e21_V_per_m2": -24.9, "asymmetry": 0.1, "Vzz_axis": "at 87° to its shortest bond (to Si)", "isotope": "121Sb", "quadrupole_coupling_size_MHz": 326, "highest_NQR_line_MHz": 97.7}, "Sb5": {"Vzz_1e21_V_per_m2": 13.4, "asymmetry": 0.29, "Vzz_axis": "at 54° to its shortest bond (to Zr)", "isotope": "121Sb", "quadrupole_coupling_size_MHz": 176, "highest_NQR_line_MHz": 51.8}, "Sb6": {"Vzz_1e21_V_per_m2": -31.1, "asymmetry": 0.18, "Vzz_axis": "at 88° to its shortest bond (to Sb)", "isotope": "121Sb", "quadrupole_coupling_size_MHz": 408, "highest_NQR_line_MHz": 122}, "Sb7": {"Vzz_1e21_V_per_m2": -10.1, "asymmetry": 0.28, "Vzz_axis": "at 86° to its shortest bond (to Si)", "isotope": "121Sb", "quadrupole_coupling_size_MHz": 133, "highest_NQR_line_MHz": 39.3}}}, "ground_state": {"method": "r²SCAN", "program": "dft", "energy_above_hull_meV_per_atom": 13, "magnetic_order": "none"}, "notes_on_the_results": {"notes": ["By Löwdin's projections, Sb3's p orbital along the axis of Vzz holds 1.33 electrons, and the two across it 1.02 each on average; Sb4's p orbital along the axis of Vzz holds 1.30 electrons, and the two across it 1.04 each on average; Sb6's p orbital along the axis of Vzz holds 1.33 electrons, and the two across it 1.01 each on average. These counts move charge from anions to cations, so they compare only between sites with like neighbours, and to about 0.03 electron. In our tests such counts followed large changes of a gradient, but not always those of about 10%.", "At Zr1, Zr2, Zr3, Zr4 and Si, a coarser mesh of k-points may change the gradient by up to a quarter, or by 0.04 × 10²¹ V/m² where it is small."]}, "run_times": {"this_property": ["r²SCAN single point with electric field gradients, 2 runs (12 atoms): 22 s (320 k-points) and 57 s (702 k-points) on 16 vCPUs (AMD EPYC).", "r²SCAN single point (12 atoms, 320 k-points): 34 s on 16 vCPUs (AMD EPYC).", "Together these used 30 vCPU-minutes."]}}